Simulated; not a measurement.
{"formula": "KGe3AsP2", "space_group": "Pmc2_1", "property": "spin–orbit splittings at the band edges", "method": {"name": "r²SCAN with spin–orbit coupling", "program": "dft", "known_error": "In our tests on 11 semiconductors with no atom heavier than tellurium, r²SCAN's split-off energies were typically 5% under the measured ones (in Carrier and Wei, arXiv:cond-mat/0403409), while its gaps are usually too narrow, and its spin splittings have had only one test against measurement (Sakano et al., arXiv:1205.3005)."}, "notes": ["The bands, and so the gap, were made self-consistent with spin–orbit coupling, with no atom moved.", "Coordinates of k are in the reciprocal axes of the conventional cell.", "The remaining notes are on the crystal's structure and ground state.", "The gap in r²SCAN+rVV10 is typically 20 to 30% too narrow, by our tests."], "structure": {"cell": {"a": 3.693, "b": 9.138, "c": 10.583}, "sites": [["K", "2a", 0, 0.1024, 0], ["Ge", "2a", 0, 0.2479, 0.291], ["Ge", "2a", 0, 0.486, 0.8596], ["Ge", "2b", 0.5, 0.3348, 0.5909], ["As", "2b", 0.5, 0.4192, 1.0024], ["P", "2a", 0, 0.2838, 0.721], ["P", "2b", 0.5, 0.1738, 0.4223]], "relaxed_in": "r²SCAN+rVV10", "starting_structure": "a calculated one, made by putting other elements into a structure from the Materials Project or the Crystallography Open Database and relaxing it with the learned potential PET-OMat"}, "values": {"r²SCAN_gap_without_the_coupling_eV": 1.23, "r²SCAN_gap_with_the_coupling_eV": 1.23, "valence_top_at": "near k = (0.01, 0, 0.44)", "conduction_bottom_at": "zone-boundary point k = (0.5, 0, 0)", "valence_spin_splitting_meV": 2, "conduction_spin_splitting_meV": 0, "conduction_spin_splitting_coefficient_α_eV_Å": "under 0.05"}, "ground_state": {"method": "r²SCAN+rVV10", "program": "dft", "energy_above_hull_meV_per_atom": 14, "magnetic_order": "none"}, "notes_on_the_results": {"notes": ["Without the coupling, neither edge is a threefold level that lies clear of the other bands, so no split-off energy is given.", "Spins at the valence edge: the band's two branches lie 1.7 meV apart. The edge lies 0.039 Å⁻¹ from the zone-boundary point k = (0, 0, 0.5), where time reversal makes them meet, and 13 meV higher than the band there. That is more than the splitting, so the edge has been moved by something else, and no linear coefficient describes it.", "Spins at the conduction edge: the band's two branches lie within 1 meV of each other. Near the zone-boundary point k = (0.5, 0, 0) they have no splitting that is linear in k, or one with a coefficient under 0.05 eV Å. The fit gives about 0.017, which is too small to be resolved here."]}, "run_times": {"this_property": ["r²SCAN single point, 2 runs (14 atoms): 15 s (36 k-points) and 16 s (108 k-points) on 4 vCPUs (Intel Xeon 6975P-C).", "r²SCAN single point with band energies, 3 runs (14 atoms, 36 k-points): from 9 s (bands at 7 k-points) to 65 s (bands at 68 k-points) on 4 vCPUs (Intel Xeon), summing to 93 s.", "r²SCAN+SOC single point with band energies (14 atoms, 36 k-points, with a search for the band edges over many further k-points): 41 s on 16 vCPUs (AMD EPYC).", "Together these used 19 vCPU-minutes."]}}